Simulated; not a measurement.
{"property": "local vibrational modes of a defect", "host": "germanium", "formula": "Ge", "defect": "P on a site of Ge paired with an interstitial H", "symbol": "P_Ge–H_i", "charge": "0", "space_group_of_the_host": "Fd-3m", "series": ["Local modes of an interstitial H paired with another defect, in germanium", "Local modes of P_Ge–H_i in germanium, by charge", "Local modes of P_Ge–H_i(0) across hosts"], "method": "Every value is calculated by DFT, and not measured, in the plane-wave PAW program VASP 6.6.1, and is in the meta-GGA r²SCAN unless it's under another method's name. The cell has 64 sites, on the measured lattice (at 298 K, doi:10.1107/S0021889875010965), with a shifted 2×2×2 k-mesh, a cutoff of 500 eV and the PAW files Ge_d, H_GW and P_GW. Each run began with a rough one in PBEsol. The form and spin that it starts from were the lowest at this charge in HSE06, in a search of many sites, shapes and spins in our DFT code, on an earlier build, in which this charge is stable for some Fermi levels. That leaves out states whose carrier spreads into the host's bands. Such a search misses a lower form in about 4% of cases. r²SCAN relaxed that start, and moved each light atom (H#2 and P#1) by ±0.02 Å along three axes. The other force constants began as the perfect supercell's in r²SCAN, with guessed springs for new bonds. Those that a local mode needs were then calculated, by further moves along it, until at least 95% of it lay along calculated moves. That analysis is by our own code. To compare methods, r²SCAN, the screened hybrid HSE06 and the GGAs PBEsol and RPBE were each set to relax the defect in a cell of 64 sites with one k-point, and to move it there along the highest of those modes, up to three (only the highest of a degenerate set), allowing for a small change in their shape. All keep that one lattice. Each method's own would change its values. A stretch's anharmonic levels solve Schrödinger's equation on r²SCAN's curve along that mode alone. That leaves out its coupling to bends, rotation and the neighbours' own motion, which matters most for H between two atoms or in a strong hydrogen bond. There is no dispersion term, spin–orbit coupling, temperature or zero-point expansion of the lattice.", "lab_check": "For modes of H, r²SCAN passed a check against 43 measured lines, mostly stretches, in Si, Ge, III–V and II–VI compounds and oxides. Taking the anharmonic fundamental where one is given, it was 3.3% off on average and 12% at worst, and its changes between defects in one host were 15% off, with the right sign in all 61 that were over 3%. Ten of those stretches have only a harmonic value, which was 5% too high on average. With the same anharmonic shifts, HSE06 was about 4% off (mostly too high), PBEsol 6% (mostly too low) and RPBE 3%. For modes of heavier atoms, r²SCAN passed a check against 45 measured lines in semiconductors, with none in an oxide. It found no mode for one. Its harmonic values of the rest were 2.0% off on average and 9% at worst, and its changes between defects in one host were 8% off, with the right sign in 269 of the 270 that were over 3%. HSE06 was about 2% off, and PBEsol and RPBE 3 to 4% too low. Over both H and heavier atoms, 45 isotope shifts were 4.6% off. Most of the measured lines were read in abstracts, reviews and tables, and no mode in a gap of the host's bands was among them.", "known_error": "No larger cell was tried in this host. In silicon, a cell of this size with this k-mesh mostly gave wavenumbers up to 3% lower than one of 216 sites, and another structure for H beside Pt or Ag. Harder PAW files at 950 eV changed 115 defects' modes by 0.5% on average and 7% at most. Moving every atom changed three defects' by at most 0.2%. A mode near a band's edge can count as local in one cell and not in another, and one can be missed if it's weakly localised, above all in a gap, or if it lies mostly on a displaced neighbour. Under 1,000 cm⁻¹ HSE06's values, which come from its forces, are now and then rough. ", "definitions": "A local mode here lies outside the perfect crystal's phonon bands (over 1% above their top, or in a gap and 2.5% clear of them), and has at least 30% of its kinetic energy on the light atoms and their neighbours. The defect's other atoms may have modes of their own, which are given apart, and only where they were calculated and lie over 2% above the bands. The point group is that of the atoms within about 3 Å of the defect, to 0.05 Å. Modes that it makes degenerate are given as one, at their mean, since the cell's shape and its k-points can split them, and can lower the point group too. Wavenumbers are harmonic unless they're called anharmonic, and are for each element's commonest isotope. Whether a mode shows in infrared absorption or Raman scattering isn't calculated. A light atom's force constants and own wavenumbers are with every other atom held, along its three principal axes, and aren't lines of a spectrum. Its quartiles are those of the wavenumbers among which its kinetic energy along that axis is shared once all atoms move. Inside the host's bands these are rough, since they rest mostly on the perfect crystal's force constants, and are no sharp lines. A small v is a vacancy.", "notes": ["In the search r²SCAN preferred a somewhat different structure, so in r²SCAN this one may be metastable."], "structure_in_r²SCAN": {"shape": "One P lies on a 4-fold site of Ge, with 4 Ge at 2.38 to 3.06 Å. One H lies between the sites, with 1 Ge at 1.60 Å. Those two atoms are 4.65 Å apart.", "point_group": "C3v", "atoms_Å": {"P#1": "0.000 0.000 0.000", "H#2": "-2.687 -2.688 -2.687", "Ge#3": "-1.766 -1.766 -1.766", "Ge#4": "-1.272 1.424 1.424", "Ge#5": "1.424 -1.272 1.424", "Ge#6": "1.424 1.424 -1.272"}, "largest_force_left_eV/Å": 0.004}, "electrons_in_r²SCAN": {"net_spin_μB": 0, "least_gap_within_one_spin_at_the_k_point_eV": 0.91, "energies_of_other_net_spins_above_it_unrelaxed_with_64_sites_and_one_k_point_eV": {"2 μB": 0.82}}, "top_of_the_host's_phonon_bands_in_r²SCAN": "297 cm⁻¹, from the force constants of a perfect cell of 216 sites.", "local_modes": [{"r²SCAN_wavenumber_cm⁻¹": 1764, "degeneracy": 1, "lies": "494% above the host's phonon bands", "motion": "It mainly stretches Ge#3–H#2.", "shares_of_its_kinetic_energy": {"H#2": 0.99}, "moves_for_a_longest_of_1": {"H#2": "-0.58 -0.58 -0.58"}, "changes_of_bonds_with_those_moves": {"H#2–Ge#3": 1.01}, "direction_of_H#2's_move": "0° from a ⟨111⟩ direction", "isotopes_in_r²SCAN": [{"change": "D in place of H at H#2", "wavenumber_cm⁻¹": 1254, "shift_cm⁻¹": -510.4, "ratio_of_H's_to_D's": 1.407}], "anharmonic_in_r²SCAN": {"fundamental_cm⁻¹": 1677, "change_from_the_harmonic_%": -5.0, "first_overtone_cm⁻¹": 3269, "fundamental_with_D_cm⁻¹": 1209, "ratio_of_H's_to_D's": 1.387, "change_in_Ge#3–H#2_in_Å_and_energy_in_eV": ["-0.353 1.298", "-0.176 0.238", "0.000 0.000", "0.176 0.134", "0.353 0.413", "0.529 0.730"], "notes": ["Of the terms that are left out, the neighbours' giving way to its mean pull would by itself lower it by roughly 1%."]}, "by_method_with_64_sites_and_one_k_point_cm⁻¹": {"r²SCAN": 1760, "HSE06": 1742, "PBEsol": 1586, "RPBE": 1611}, "methods'_range_as_%_of_their_mean": 10.3}, {"r²SCAN_wavenumber_cm⁻¹": 772, "degeneracy": 2, "split_in_this_cell_into_cm⁻¹": [772, 771], "lies": "160% above the host's phonon bands", "motion": "H#2 moves across its bond to Ge#3: a bend, or wag.", "shares_of_its_kinetic_energy": {"H#2": 0.99}, "isotopes_in_r²SCAN": [{"change": "D in place of H at H#2", "wavenumber_cm⁻¹": 547, "shift_cm⁻¹": -224.2, "ratio_of_H's_to_D's": 1.41}], "by_method_with_64_sites_and_one_k_point_cm⁻¹": {"r²SCAN": 740, "HSE06": 740, "PBEsol": 668, "RPBE": 691}, "methods'_range_as_%_of_their_mean": 10.1}, {"r²SCAN_wavenumber_cm⁻¹": 340, "degeneracy": 2, "split_in_this_cell_into_cm⁻¹": [340, 340], "lies": "15% above the host's phonon bands", "shares_of_its_kinetic_energy": {"P#1": 0.74, "Ge#4": 0.08, "Ge#5": 0.08, "Ge#6": 0.08}, "by_method_with_64_sites_and_one_k_point_cm⁻¹": {"r²SCAN": 336, "HSE06": 342, "PBEsol": 320, "RPBE": 329}, "methods'_range_as_%_of_their_mean": 6.7}, {"r²SCAN_wavenumber_cm⁻¹": 302, "degeneracy": 1, "lies": "2% above the host's phonon bands", "shares_of_its_kinetic_energy": {"P#1": 0.23, "Ge#4": 0.1, "Ge#5": 0.1, "Ge#6": 0.1}, "moves_for_a_longest_of_1": {"P#1": "-0.58 -0.58 -0.58", "Ge#4": "0.13 0.28 0.28", "Ge#5": "0.28 0.13 0.28", "Ge#6": "0.28 0.28 0.13"}, "changes_of_bonds_with_those_moves": {"P#1–Ge#6": 0.65, "P#1–Ge#4": 0.66, "P#1–Ge#5": 0.65}, "direction_of_P#1's_move": "0° from a ⟨111⟩ direction"}], "light_atoms_in_r²SCAN": [{"atom": "H#2", "neighbours_Å": {"Ge#3": 1.596}, "principal_axes": [{"axis": "-0.58 -0.58 -0.58", "force_constant_eV/Å²": 11.4, "own_wavenumber_cm⁻¹": 1756, "quartiles_cm⁻¹": [1760, 1760, 1760]}, {"axis": "-0.62 -0.14 0.77", "force_constant_eV/Å²": 2.2, "own_wavenumber_cm⁻¹": 770, "quartiles_cm⁻¹": [770, 770, 770]}, {"axis": "0.53 -0.80 0.28", "force_constant_eV/Å²": 2.19, "own_wavenumber_cm⁻¹": 769, "quartiles_cm⁻¹": [770, 770, 770]}], "harmonic_zero_point_energy_saved_by_D_meV": 60}, {"atom": "P#1", "neighbours_Å": {"Ge#6": 2.382, "Ge#4": 2.382, "Ge#5": 2.382}, "principal_axes": [{"axis": "0.19 0.59 -0.78", "force_constant_eV/Å²": 10.6, "own_wavenumber_cm⁻¹": 305, "quartiles_cm⁻¹": [280, 340, 340]}, {"axis": "0.79 -0.56 -0.23", "force_constant_eV/Å²": 10.6, "own_wavenumber_cm⁻¹": 304, "quartiles_cm⁻¹": [280, 340, 340]}, {"axis": "-0.58 -0.58 -0.58", "force_constant_eV/Å²": 6.85, "own_wavenumber_cm⁻¹": 245, "quartiles_cm⁻¹": [190, 260, 290]}]}], "bonds_by_method_with_64_sites_and_one_k_point_Å": {"H#2–Ge#3": {"r²SCAN": 1.599, "HSE06": 1.605, "PBEsol": 1.637, "RPBE": 1.632}, "mean from P#1 to Ge#6, Ge#4 and Ge#5": {"r²SCAN": 2.38, "HSE06": 2.377, "PBEsol": 2.386, "RPBE": 2.385}}, "host_crystal": {"primitive_cell_Å": ["0.0000 2.8289 -2.8289", "-2.8285 -2.8288 0.0000", "0.0000 2.8289 2.8289"], "supercell_matrices": {"64 sites": [[2, 4, 2], [2, 0, 2], [2, 0, -2]]}}, "run_times": ["r²SCAN relaxation, force constants and local modes, in VASP, in the small cell, on a 2×2×2 k-mesh (65 atoms): 5,394 s on 32 vCPUs (Intel Xeon).", "r²SCAN relaxation and displacements, in VASP, in the small cell (65 atoms): 1,711 s on 16 vCPUs (AMD EPYC).", "HSE06 relaxation and displacements, in VASP, in the small cell (65 atoms): 3,014 s on 32 vCPUs (Intel Xeon).", "PBEsol relaxation and displacements, in VASP, in the small cell (65 atoms): 795 s on 16 vCPUs (AMD EPYC).", "RPBE relaxation and displacements, in VASP, in the small cell (65 atoms): 1,077 s on 16 vCPUs (AMD EPYC).", "r²SCAN single point at another spin, in VASP, in the small cell (65 atoms): 178 s on 32 vCPUs (AMD EPYC)."]}